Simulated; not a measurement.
{"property": "XPS core-level shifts at a defect", "host": "β-Si₃N₄", "formula": "Si3N4", "space_group": "P6_3/m", "defect": "Sb on a site of Si", "symbol": "Sb_Si(-1)", "charge": -1, "series": ["Core-level shifts of Sb in β-Si₃N₄", "Core-level shifts of the host's atoms around a guest on a site of Si in β-Si₃N₄"], "method": "Every value is calculated by DFT, and not measured, in the plane-wave PAW program VASP 6.6.1. The cell has 168 sites, on a lattice from r²SCAN in our DFT code, with one mean-value k-point, a cutoff of 410 eV and the PAW files N, Sb_d_GW and Si_GW. The start is the lowest state of this charge in an earlier search of many sites, shapes and spins, in r²SCAN and HSE06. Its relaxation is in the meta-GGA r²SCAN, as a closed shell. That state's bonds, charges and core levels are used to choose at most three atoms, within 5.5 Å of the defect. On that structure, r²SCAN, the screened hybrid HSE06 and the GGA PBEsol give each one's binding energy as the difference of two total energies (ΔSCF), without and with a whole core hole. Its electron leaves the cell, the valence electrons relax, and the atoms and the other core electrons are held. The hole has no spin, and there is no spin–orbit coupling. Such an energy holds a constant of the PAW file, so only its shift is given, from a reference in the same supercell. Our own code aligns each cell with the perfect one by its far atoms' core levels, and takes out the potential of a charged defect's images, as Kumagai and Oba's point charges (Phys. Rev. B 89, 195205) in the crystal's calculated static permittivity. Bader charges are from critic2, with the smooth valence density summed in the whole density's basins, so they can differ from all-electron ones. The warm-ups start from neutral atoms' density, which in a charged cell draws a harmless warning from VASP's mixer (BRMIX).", "definitions": "A positive shift is to a higher binding energy. It's that between two peaks of one sample, with one Fermi level, in the limit of few defects. A defect that moves the Fermi level also moves all the peaks together, which isn't counted. A charged defect's own potential is counted, with no screening by free carriers or by a nearby defect of the other sign. The initial-state part is from the Kohn–Sham core level in the ground state, and the screening part is the rest, which is negative where the electrons screen the hole better than at the reference. The final state is the one that an SCF with a closed shell reached, and there are no satellites, widths or intensities. Few atoms lie beside a dilute defect, so a shift doesn't show that its peak could be seen. A small v is a vacancy.", "lab_check": "This method missed its lab check, whose mark was a mean miss of 25%. On 36 shifts of a host's atom with one or two known bonds changed, r²SCAN's mean miss was 0.63 eV, or 56% of the measured shifts' mean size (59% in HSE06 and 52% in PBEsol). Of the 34 that were measured at 0.3 eV or more, it gave 33 the right sign and 1 almost no shift, but it gave the smaller shift of Si–H in silicon the wrong sign. All are lines of O, C, Si, Ge or As, so no metal's line was checked, and none was measured at a lone defect in a bulk crystal. They are of the same bond at a surface, at an interface or in a film, where its strain, screening and charge differ. Our shift was too large in 13 of the 14 where our defect was charged (mostly O–H), and too small in 15 of the 22 where it was neutral. On 6 shifts between two forms of a guest, mostly in heavily doped or implanted samples, r²SCAN's mean miss was 2.55 eV (89%), with every sign right. Most of that miss is from two shifts in SiO₂ between forms of opposite charge, which it made about 2.5 times too large.", "known_error": "In our tests in r²SCAN, a cell about twice as large moved 35 shifts at 16 charged defects by a mean 0.02 eV (1.5% of their mean size) and at most 0.08, and 12 shifts at 6 neutral ones by a mean 0.04 eV (6%) and at most 0.15, at a deep defect in silicon. A cutoff of 600 eV with harder PAW files for the light elements moved 20 shifts by a mean 0.01 eV (0.7%). Like atoms' core levels in the perfect cells differ by up to 0.04 eV, and mostly by under 0.01, so a shift of under 0.1 eV means little. Searching 47 defects again, with three times the random moves, found a state that was over 0.1 eV lower at 5 of their 154 stable charges (3%), all in oxides.", "lines": [{"line": "Sb 3d", "atom": "Sb1", "which": "the defect's own Sb", "neighbours_in_r²SCAN": "4 N at 2.04 to 2.53 Å", "Bader_charge_in_r²SCAN_e": 1.66, "against": "the line of Sb_Si(+1) in the same crystal", "shift_eV": {"r²SCAN": -2.58, "HSE06": -2.61, "PBEsol": -2.47}, "agreement_between_methods": "The three methods agree on the sign. They span 0.14 eV, or 5% of their mean size.", "parts_in_r²SCAN_eV": {"initial_state": -2.63, "screening": 0.05}, "alignment_and_images_included_in_r²SCAN_eV": -0.87, "reference_sites_in_r²SCAN": [{"neighbours": "4 N at 1.93 to 1.94 Å", "Bader_charge_e": 2.55}]}, {"line": "N 1s", "atom": "N3", "which": "the N whose bonds the defect changes most, or one of several such, which is on or near a site of its own, 1.9 Å from the nearest part of the defect", "neighbours_in_r²SCAN": "2 Si at 1.71 Å and 1 Sb at 2.06 Å", "Bader_charge_in_r²SCAN_e": -2.09, "against": "the line of N on the same kind of site in the perfect crystal", "shift_eV": {"r²SCAN": -1.1, "HSE06": -1.09, "PBEsol": -1.07}, "shift_from_the_mean_line_of_all_its_sites_eV": {"r²SCAN": -1.0, "HSE06": -0.99, "PBEsol": -0.97}, "agreement_between_methods": "The three methods agree on the sign. They span 0.03 eV, or 3% of their mean size.", "parts_in_r²SCAN_eV": {"initial_state": -0.7, "screening": -0.4}, "alignment_and_images_included_in_r²SCAN_eV": -0.36, "reference_sites_in_r²SCAN": [{"is_this_atom's": true, "share": 0.75, "neighbours": "3 Si at 1.73 to 1.74 Å", "Bader_charge_e": -2.31, "shift_from_the_mean_eV": 0.1}, {"share": 0.25, "neighbours": "3 Si at 1.73 Å", "Bader_charge_e": -2.31, "shift_from_the_mean_eV": -0.3}]}, {"line": "N 1s", "atom": "N2", "which": "of the N at and around the defect, the one with the largest initial-state shift, which is on or near a site of its own, 1.8 Å from the nearest part of the defect", "neighbours_in_r²SCAN": "2 Si at 1.62 Å", "Bader_charge_in_r²SCAN_e": -2.21, "against": "the line of N on the same kind of site in the perfect crystal", "shift_eV": {"r²SCAN": -3.06, "HSE06": -3.09, "PBEsol": -2.92}, "shift_from_the_mean_line_of_all_its_sites_eV": {"r²SCAN": -3.36, "HSE06": -3.4, "PBEsol": -3.21}, "agreement_between_methods": "The three methods agree on the sign. They span 0.17 eV, or 6% of their mean size.", "parts_in_r²SCAN_eV": {"initial_state": -2.89, "screening": -0.17}, "alignment_and_images_included_in_r²SCAN_eV": -0.35, "reference_sites_in_r²SCAN": [{"share": 0.75, "neighbours": "3 Si at 1.73 to 1.74 Å", "Bader_charge_e": -2.31, "shift_from_the_mean_eV": 0.1}, {"is_this_atom's": true, "share": 0.25, "neighbours": "3 Si at 1.73 Å", "Bader_charge_e": -2.31, "shift_from_the_mean_eV": -0.3}]}], "structure_in_r²SCAN": {"shape": "One Sb lies between the sites, with 4 N at 2.04 to 2.53 Å. A 4-fold site of Si is empty, 1.70 Å from the Sb.", "largest_force_eV_per_Å": 0.03, "nearest_and_most_shifted_atoms": {"columns": "atom, x, y and z (Å from the defect's middle), Bader charge (e), and initial-state shift (eV; N 1s, Sb 3d and Si 2p) from its own site in the perfect crystal, or for one of the defect's own atoms from its reference", "rows": ["Sb1 0.713 0.459 -0.001 +1.66 -2.63", "N2 -2.373 -1.163 0.001 -2.21 -2.89", "N3 0.310 -0.865 1.532 -2.09 -0.70", "N4 0.311 -0.865 -1.533 -2.09 -0.70", "N5 -1.073 1.442 -0.001 -2.10 -0.82", "N6 2.583 -1.243 0.001 -2.30 +0.04", "Si7 -0.688 -0.444 2.854 +3.08 -0.49", "Si8 -0.686 -0.443 -2.856 +3.08 -0.49", "Si9 1.786 -1.727 -1.514 +3.08 -0.44", "Si10 1.786 -1.727 1.516 +3.08 -0.44", "Si11 -1.025 2.305 1.465 +3.08 -0.58", "Si12 -1.024 2.305 -1.467 +3.08 -0.58", "Si13 -2.502 -2.781 0.002 +3.07 -1.49", "Si14 -3.628 -0.133 0.002 +3.07 -1.47", "N15 -0.933 -3.591 0.001 -2.31 -0.76", "N16 0.450 3.259 1.460 -2.31 -0.23", "N17 -3.733 0.871 1.457 -2.31 -0.71", "N18 -3.305 -3.393 -1.459 -2.32 -0.71", "N19 -5.159 -1.054 0.003 -2.32 -0.84"]}, "references": {"Sb_Si(+1)": "One Sb lies on a 4-fold site of Si, with 4 N at 1.93 to 1.94 Å."}, "primitive_cell_Å": ["0.0000 0.0000 -2.9061", "3.8027 -6.5865 0.0000", "-7.6055 0.0000 0.0000"], "supercell_matrix": [[0, 2, 1], [0, 1, -1], [-4, -1, 0]], "nearest_image_Å": 13.2}, "run_times": ["r²SCAN relaxation in VASP, with core levels and a triplet's single point, 2 runs (168 atoms): 686 to 962 s each on 16 vCPUs (AMD EPYC).", "r²SCAN relaxation of the perfect cell in VASP, with core levels and Bader charges (168 atoms): 447 s on 16 vCPUs (AMD EPYC).", "r²SCAN single point in VASP, and its Bader charges in critic2, 3 runs (168 atoms): 265 to 393 s each on 16 vCPUs (AMD EPYC).", "r²SCAN single points without a core hole and with each, in VASP, from a semilocal warm-up, 3 runs (168 atoms): 475 to 1,361 s each on 16 vCPUs (AMD EPYC).", "HSE06 single point without a core hole, in VASP, from a semilocal warm-up, 3 runs (168 atoms): 684 to 1,016 s each on 16 vCPUs (AMD EPYC, Intel Xeon).", "HSE06 single point with a core hole, in VASP, from a semilocal warm-up, 6 runs (168 atoms): 732 to 1,742 s each on 16 vCPUs (AMD EPYC, Intel Xeon).", "PBEsol single points without a core hole and with each, in VASP, from a semilocal warm-up, 3 runs (168 atoms): 287 to 435 s each on 16 vCPUs (AMD EPYC, Intel Xeon).", "PBEsol single point without a core hole, in VASP, from a semilocal warm-up (168 atoms): 168 s on 16 vCPUs (AMD EPYC)."]}